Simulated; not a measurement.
{"formula": "Hf2TiInC", "space_group": "P4/mmm", "property": "plasma frequency and Fermi velocity", "method": {"name": "r²SCAN", "program": "The DFT code and BoltzTraP2 26.3.1", "known_error": "In our tests on 28 metals, its plasma frequencies missed the measured ones by 13% in the median and were mostly too high, most of all in the magnets Fe and FeSn, at 1.7 and 2.6 times the measured."}, "notes": ["BoltzTraP2 interpolated the bands from 135 irreducible k-points. The sums over the Fermi surface are at 300 K, without spin–orbit coupling. The plasma frequency is Drude's, unscreened. All electrons are taken to have one mean free path λ, which isn't calculated. Correlations that make electrons heavier are left out.", "These are the figures of the magnetic order that is given, and can change much with that order.", "The remaining notes are on the crystal's structure and ground state.", "r²SCAN can give a metal moments that are too large, or that the real one lacks, and can choose the wrong order."], "caution": "The crystal's structure or ground state is in some doubt; see the notes after the results.", "structure": {"cell": {"a": 4.513, "c": 4.236}, "sites": [["Hf", "2e", 0, 0.5, 0.5], ["Ti", "1a", 0, 0, 0], ["In", "1c", 0.5, 0.5, 0], ["C", "1b", 0, 0, 0.5]], "relaxed_in": "r²SCAN", "starting_structure": "a calculated one from the Alexandria database"}, "values": {"plasma_frequency_eV": 3.03, "rms_fermi_velocity_1e5_m_per_s": 3.23, "resistivity_times_mean_free_path_1e-16_ohm_m2": 18.4, "lowest_plasma_frequency_eV": 2.98, "highest_plasma_frequency_eV": 3.13, "resistivity_times_mean_free_path_along_best_axis_1e-16_ohm_m2": 16.7, "resistivity_times_mean_free_path_along_worst_axis_1e-16_ohm_m2": 19.3}, "ground_state": {"method": "r²SCAN", "program": "dft", "energy_above_hull_meV_per_atom": 71, "magnetic_order": "antiferromagnetic", "kind_of_order_is_decided_in_this_method": false}, "notes_on_the_results": {"notes": ["The plasma frequency is 2.98 eV in the ab plane and 3.13 along c, with a root mean square of 3.03. On their own k-mesh, these sums have 0.58 states per eV and atom at the Fermi level.", "The resistivity times λ is 19.3 × 10⁻¹⁶ Ω m² in the ab plane and 16.7 along c, with a harmonic mean of 18.4.", "The remaining notes are on the crystal's structure and ground state.", "The magnetic order is undecided, since the lowest states are too close to rank with confidence."]}, "run_times": {"this_property": ["r²SCAN single point with band energies, 3 runs (10 atoms, 504 k-points, spin-polarised): from 16 s (bands at 54 k-points) to 41 s (bands at 320 k-points) on 16 vCPUs, summing to 82 s.", "BoltzTraP2, band interpolation and Boltzmann transport, 2 runs (10 atoms, 12 bands): 4 s (54 irreducible k-points) and 4 s (135 irreducible k-points) on 4 vCPUs (AMD EPYC).", "Together these used 22 vCPU-minutes."]}}